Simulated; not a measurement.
{"formula": "Cu2NiS3", "space_group": "Imm2", "property": "altermagnetism and spin splitting", "method": {"name": "r²SCAN", "program": "dft", "known_error": "Its classing of a given order agreed with a second analysis for all 137 antiferromagnets in our tests, so it is as sure as the calculated order and structure."}, "notes": ["In the calculated order, spins are opposed in all of the Ni–Ni pairs at 3.63 Å and in none at 5.19 Å. The real crystal's pattern can be another.", "The remaining notes are on the crystal's structure and ground state.", "Without a U, r²SCAN can turn an insulating sulfide or selenide with moments into a metal, as r²SCAN did GaV₄S₈ in our tests, though most such metals had no gap in HSE06 either.", "r²SCAN can give a metal moments that are too large, or that the real one lacks, and can choose the wrong order."], "caution": "The crystal's structure or ground state is in some doubt; see the notes after the results.", "structure": {"cell": {"a": 3.628, "b": 10.806, "c": 5.186}, "sites": [["Cu", "4d", 0, 0.3322, 0], ["Ni", "2a", 0, 0, 0.0056], ["S", "2b", 0, 0.5, 0.7393], ["S", "4d", 0, 0.1614, 0.7553]], "relaxed_in": "r²SCAN", "starting_structure": "a calculated one from the Alexandria database"}, "values": {"is_altermagnet": false, "largest_spin_moment_within_a_sphere_μB": 0.95}, "ground_state": {"method": "r²SCAN", "program": "dft", "energy_above_hull_meV_per_atom": 22, "magnetic_order": "antiferromagnetic"}, "notes_on_the_results": {"notes": ["It isn't an altermagnet, since a translation takes one spin's atoms to the other's, which makes the two spins' bands the same at every k-point. None of the orders that were searched is one.", "The remaining notes are on the crystal's structure and ground state.", "In its magnetic order, a distortion strains the crystal by up to 0.3%, which is averaged out in the structure that is given."]}}